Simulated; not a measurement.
{"formula": "Sr2CuCl6", "space_group": "P2_1/c", "property": "band gap", "method": {"name": "HSE06, without phonons or spin–orbit coupling", "program": "dft", "known_error": "In our tests on 44 magnetic insulators of 3d metals, HSE06 missed the measured gap, mostly an edge of absorption, by 0.7 eV on average, and was usually too wide."}, "notes": ["The least direct gap is taken within one spin.", "Excitations within a partly filled d shell can absorb light far below this gap.", "The remaining notes are on the crystal's structure and ground state.", "r²SCAN+rVV10 can choose the wrong magnetic order, or give one to a crystal that really has none."], "caution": "The crystal's structure or ground state is in some doubt; see the notes after the results.", "values": {"band_gap_eV": 2.81, "gap_type": "between opposite spins", "valence_top_at": "Γ", "conduction_bottom_at": "Γ", "least_direct_gap_eV": 2.89, "least_direct_gap_at": "Γ", "sizes_of_the_largest_moments_within_atomic_spheres_μB": {"Cu": 0.67}}, "structure": {"cell": {"a": 6.254, "b": 7.757, "c": 10.873, "beta": 123.9}, "sites": [["Sr", "4e", 0.2878, 0.1157, 0.7396], ["Cu", "2a", 0, 0, 0], ["Cl", "4e", 0.1414, 0.0213, 0.243], ["Cl", "4e", 0.2244, 0.6812, 0.0552], ["Cl", "4e", 0.3631, 0.1532, 0.0473]], "relaxed_in": "r²SCAN+rVV10", "starting_structure": "a calculated one from the Alexandria database"}, "ground_state": {"method": "r²SCAN+rVV10", "program": "dft", "energy_above_hull_meV_per_atom": 6, "band_gap_eV": 1.02, "magnetic_order": "ferromagnetic", "kind_of_order_is_decided_in_this_method": false}, "notes_on_the_results": {"notes": ["The valence top is in the majority spin, and the conduction bottom in the other.", "The remaining notes are on the crystal's structure and ground state.", "The magnetic order is undecided, since the lowest states are too close to rank with confidence."]}, "run_times": {"this_property": ["HSE06 single point with band energies (18 atoms, 24 k-points, bands at 5 k-points, spin-polarised): 2.0 min on 16 vCPUs (Intel Xeon)."]}}